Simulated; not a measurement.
{"formula": "Rb2Pu3RuO12", "space_group": "P2", "property": "effective masses", "method": {"name": "r²SCAN without spin–orbit coupling or phonons, as the bare bands' conductivity masses, averaged over each edge's carriers at 300 K", "program": "The DFT code and BoltzTraP2 26.3.1"}, "notes": ["A carrier's mass is the harmonic mean over directions.", "The distance to the next band is the least at one k-point, among the states within 0.1 eV of the edge.", "A density-of-states mass is that of one band with both spins which would hold as many carriers.", "The moments are held in their order, which a real crystal may have lost at 300 K. Another order, even of nearly the same energy, can halve or double a heavy mass.", "Values are capped at 50 mₑ. A heavier mass is only rough, and the interpolation's noise can make it far too light.", "In reality an actinide's 5f bands are much changed by spin–orbit coupling and by correlation, which are left out, so the figures for any edge that is made of them are only a rough guide.", "Coordinates of k are in the reciprocal axes of the conventional cell.", "The remaining notes are on the crystal's structure and ground state.", "A partly filled 5f shell has several states in r²SCAN, and a calculation can end in one that is up to 0.1 eV per atom above the lowest, with another gap and another ranking of the magnetic orders. An order of the 5f electrons can distort a crystal far more here than it really does: in our tests it strained a cubic one by 3.5%.", "r²SCAN puts the filled 5f levels of plutonium too high and the empty ones too low, so the real gap may be much wider than r²SCAN's, as it was by 1.5 to 2 eV in our tests of three dioxides.", "The magnetic orders were compared without spin–orbit coupling, which is strong on Ru, and can change which is lowest.", "r²SCAN can choose the wrong magnetic order, or give one to a crystal that really has none."], "caution": "Some of these results are doubtful; see the notes after them.", "values": {"electron_mass_mₑ": 6.6, "electron_masses_by_direction_mₑ": {"at 2° from [10−1]": 3.3, "along b": 10, "at 20° from [101]": 18}, "electron_density_of_states_mass_mₑ": 3.5, "effective_density_of_conduction_states_at_300_K_per_cm3": 1.6e+20, "conduction_bottom_at": "Γ", "distance_to_the_next_conduction_band_of_its_spin_eV": 0.0, "distance_to_the_conduction_bottom_of_the_other_spin_eV": 0.11, "hole_mass_mₑ": 5.3, "hole_masses_by_direction_mₑ": {"along [10−1]": 2.6, "at 21° from [101]": 5.8, "along b": "over 50"}, "hole_density_of_states_mass_mₑ": 4.3, "effective_density_of_valence_states_at_300_K_per_cm3": 2.3e+20, "valence_top_at": "near k = (0.5, 0.3, −0.5)", "distance_to_the_next_valence_band_of_its_spin_eV": 0.01, "distance_to_the_valence_top_of_the_other_spin_eV": 1.19}, "structure": {"cell": {"a": 7.429, "b": 7.813, "c": 10.879, "beta": 91.79}, "sites": [["Rb", "2e", 0.2432, 0, 0.356], ["Rb", "2e", 0.2556, 0.4864, 0.1465], ["Pu", "1a", 0, 0.0307, 0], ["Pu", "1d", 0.5, 0.5368, 0.5], ["Pu", "2e", 0.25, 0.2847, 0.7494], ["Pu", "2e", 0.2501, 0.7851, 0.7499], ["Ru", "1b", 0, 0.5344, 0.5], ["Ru", "1c", 0.5, 0.0367, 0], ["O", "2e", 0.0474, 0.2288, 0.8677], ["O", "2e", 0.0483, 0.3683, 0.6161], ["O", "2e", 0.0495, 0.8335, 0.8626], ["O", "2e", 0.0698, 0.7239, 0.6205], ["O", "2e", 0.2394, 0.0554, 0.6785], ["O", "2e", 0.2397, 0.5505, 0.4354], ["O", "2e", 0.2604, 0.0252, 0.065], ["O", "2e", 0.2609, 0.5137, 0.8204], ["O", "2e", 0.4302, 0.8502, 0.8782], ["O", "2e", 0.4486, 0.7385, 0.6343], ["O", "2e", 0.4503, 0.2048, 0.8849], ["O", "2e", 0.4557, 0.3412, 0.6346]], "relaxed_in": "r²SCAN", "starting_structure": "a calculated one from the Alexandria database"}, "ground_state": {"method": "r²SCAN", "program": "dft", "energy_above_hull_meV_per_atom": 98, "magnetic_order": "ferromagnetic"}, "notes_on_the_results": {"notes": ["Holes, whose edge lies at a point near k = (0.5, 0.3, −0.5): 2.63 mₑ along [10−1], 5.84 at 21° from [101] and 74 along b, with a harmonic mean of 5.31. Their density-of-states mass, that of one band with both spins which would hold as many carriers as all their valleys do, is 4.35 mₑ. At the edge's own wavevector, the next band of its spin lies 0.31 eV lower. Among the states within 0.1 eV of the edge, that vertical distance falls to about 0.01 eV. The other spin's edge lies about 1.19 eV lower.", "HSE06 puts the conduction bottom at zone-boundary point k = (0.5, 0, −0.5), so the electrons' masses may differ from these.", "HSE06 puts the valence top at zone-boundary point k = (0.5, 0, −0.5), so the holes' masses may differ from these.", "The gap of these bands, 0.42 eV, is well under HSE06's, 1.89, but HSE06 can overstate the gaps of such compounds, so either may be the nearer.", "The real crystal may be a metal, without these band edges.", "The remaining notes are on the crystal's structure and ground state.", "The crystal's relaxation began in space group R-3m with 18 atoms in the primitive cell, and didn't keep that symmetry.", "The ground state's moments on plutonium are the spins alone, without the orbital moments that spin–orbit coupling brings. The real moments on plutonium, and their order, may be quite different, or they may vanish.", "The ground state's band edges weren't searched for again with spin–orbit coupling, so its gap with that may be too wide."], "on_the_method": {"known_error": "We have no test on magnets or on bands as narrow as its electrons' and holes', whose masses depend strongly on the functional, and whose real carriers often hop as small polarons."}}, "run_times": {"this_property": ["r²SCAN single point with band energies, 9 runs (36 atoms, 75 k-points, spin-polarised): from 20 min (bands at 32 k-points) to 40 min (bands at 160 k-points) on 16 vCPUs (Intel Xeon), summing to 4.7 h.", "BoltzTraP2, band interpolation and Boltzmann transport (36 atoms, 22 bands, 486 irreducible k-points): 11 s on 4 vCPUs (AMD EPYC).", "Together these used 75 vCPU-hours."]}}